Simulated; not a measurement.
{"formula": "Sb2S3", "space_group": "Pnma", "property": "Seebeck coefficient against doping and temperature", "of": {"carriers": "holes"}, "method": {"name": "Boltzmann equation at a constant relaxation time, on r²SCAN's bands with spin–orbit coupling and without rVV10", "program": "Our DFT code and BoltzTraP2 26.3.1", "known_error": "In our only tests with gaps over 1 eV in r²SCAN, on three oxides and TiCoSb, whose gaps reach 2.2 eV, it fell short of all 14 measured coefficients, typically by a third. Our checks add no k-points between the lines that a note describes, so a value can occasionally be off by several times what they show, above all where many bands cross near an edge, as in a supercell."}, "notes": ["Each mass is that of one parabolic band with as many holes and the same conductivity or Seebeck coefficient.", "The values without an axis are for grains of all orientations side by side.", "While one sign of carrier conducts, the coefficient depends on how the relaxation time changes with energy, and not on its length. The second set of values has scattering in proportion to the density of states, which in doped crystals missed measurements by more, nearly always falling short, and sometimes had the wrong sign.", "Doping only moves the Fermi level in the static crystal's bands, which is crude at 10²¹ per cm³. Phonon drag and polarons are left out, and whether the crystal can be so doped or so heated isn't calculated.", "The remaining notes are on the crystal's structure and ground state.", "The gap in r²SCAN+rVV10 is typically 20 to 30% too narrow, by our tests."], "caution": "Some of these results are doubtful; see the notes after them.", "structure": {"cell": {"a": 11.479, "b": 3.842, "c": 11.215}, "sites": [["Sb", "4c", 0.0289, 0.25, 0.1732], ["Sb", "4c", 0.3526, 0.25, 0.965], ["S", "4c", 0.0496, 0.25, 0.6223], ["S", "4c", 0.2045, 0.25, 0.3091], ["S", "4c", 0.376, 0.25, 0.5608]], "relaxed_in": "r²SCAN+rVV10", "starting_structure": "a calculated one from the Materials Project"}, "values": {"net_doping_per_cm3": [1e+18, 1e+19, 1e+20, 1e+21], "seebeck_coefficient_microvolt_per_K": {"300 K": [550, 358, 195, 73], "600 K": [686, 488, 297, 130], "900 K": [746, 553, 357, 176]}, "seebeck_coefficient_with_scattering_by_density_of_states_microvolt_per_K": {"300 K": [417, 224, 68, 37], "600 K": [560, 363, 180, 60], "900 K": [633, 444, 252, 96]}, "seebeck_coefficient_by_axis_microvolt_per_K": {"a": {"300 K": [509, 318, 166, 76], "600 K": [672, 475, 288, 137], "900 K": [751, 555, 360, 186]}, "b": {"300 K": [559, 366, 204, 80], "600 K": [695, 497, 305, 135], "900 K": [748, 557, 361, 177]}, "c": {"300 K": [560, 367, 197, 61], "600 K": [678, 480, 287, 118], "900 K": [740, 544, 348, 169]}}, "conductivity_over_relaxation_time_1e18_per_ohm_m_s": {"300 K": [0.026, 0.26, 2.2, 17], "600 K": [0.018, 0.18, 1.8, 15], "900 K": [0.015, 0.15, 1.5, 13]}, "conductivity_over_relaxation_time_by_axis_1e18_per_ohm_m_s": {"a": {"300 K": [0.015, 0.14, 1.1, 7.0], "600 K": [0.0084, 0.084, 0.78, 6.2], "900 K": [0.0067, 0.066, 0.65, 5.7]}, "b": {"300 K": [0.037, 0.36, 3.2, 26], "600 K": [0.028, 0.28, 2.7, 24], "900 K": [0.024, 0.23, 2.3, 21]}, "c": {"300 K": [0.027, 0.26, 2.4, 16], "600 K": [0.019, 0.19, 1.8, 14], "900 K": [0.015, 0.14, 1.4, 12]}}, "undoped_seebeck_coefficient_microvolt_per_K": {"600 K": -595, "900 K": -430}, "undoped_seebeck_coefficient_with_scattering_by_density_of_states_microvolt_per_K": {"600 K": -742, "900 K": -637}, "undoped_seebeck_coefficient_by_axis_microvolt_per_K": {"a": {"600 K": 273, "900 K": 196}, "b": {"600 K": -841, "900 K": -586}, "c": {"600 K": 49, "900 K": -2}}, "undoped_conductivity_over_relaxation_time_1e18_per_ohm_m_s": {"600 K": 9.2e-06, "900 K": 0.0017}, "undoped_conductivity_over_relaxation_time_by_axis_1e18_per_ohm_m_s": {"a": {"600 K": 2e-06, "900 K": 0.00035}, "b": {"600 K": 2.1e-05, "900 K": 0.0039}, "c": {"600 K": 5.1e-06, "900 K": 0.00092}}, "undoped_carriers_of_each_sign_per_cm3": {"600 K": 140000000000000.0, "900 K": 3e+16}, "fermi_level_below_the_valence_band_top_eV": {"300 K": [-0.09, -0.03, 0.04, 0.16], "600 K": [-0.26, -0.14, -0.02, 0.14], "900 K": [-0.47, -0.29, -0.11, 0.1]}, "conductivity_mass_in_electron_masses": {"300 K": [1.1, 1.1, 1.3, 1.7], "600 K": [1.5, 1.5, 1.6, 1.9], "900 K": [1.9, 1.9, 1.9, 2.2]}, "seebeck_mass_in_electron_masses": {"300 K": [1.5, 1.6, 2.0, 2.5], "600 K": [2.2, 2.2, 2.3, 2.5], "900 K": [2.4, 2.5, 2.5, 2.6]}, "highest_power_factor_over_relaxation_time_1e10_W_per_m_K2_s": {"300 K": 11, "600 K": 25, "900 K": 39}, "doping_at_that_power_factor_per_cm3": {"300 K": 5e+20, "600 K": 7e+20, "900 K": 1e+21}, "seebeck_coefficient_at_that_power_factor_microvolt_per_K": {"300 K": 108, "600 K": 152, "900 K": 176}, "gap_of_these_bands_eV": 1.43}, "ground_state": {"method": "r²SCAN+rVV10", "program": "our DFT code", "energy_above_hull_meV_per_atom": 0, "magnetic_order": "none"}, "notes_on_the_results": {"notes": ["The bands have a gap of 1.43 eV, against a gap of 1.50 eV without spin–orbit coupling.", "Within 0.3 eV of their top, the valence bands have maxima at Γ (one valley), at a point near k = (0.5, 0, 0.14) (2 valleys, 0.06 eV lower), at the zone-boundary point k = (0, 0, 0.5) (one valley, 0.13 eV lower), at the zone-boundary point k = (0.5, 0, 0) (one valley, 0.22 eV lower) and further off at other points. Here k is in the reciprocal axes of the conventional cell. Valleys with a barrier of under 15 meV between them count as one. Where two bands cross, the interpolation can make the crossing look like a valley.", "The sums count the calculated bands' states within 1.2 eV of the band edges, with BoltzTraP2's limit on the Fermi function's argument (fd._FD_XMAX) set to 60. For the second set, our script finds the mean squared velocity at each energy in bins of 0.005 meV, on up to eight randomly shifted k-meshes.", "BoltzTraP2 interpolated the bands from 251 k-points that symmetry leaves distinct, and misses further points near the edges by about 2 meV. The crystal's lattice planes lie up to 11.5 Å apart, so each k-point near a band edge was put on a line of 12 across the zone, at right angles to those planes. As a check, the sums were repeated with lines of half as many, and with a Fourier series that is smoother from one line to the next, each time with other random shifts. That changes the given tables of Seebeck coefficients and conductivities by 4% or less, with a coefficient's size taken as at least 86 μV/K and at most 500.", "The undoped values hang on the gap, and the coefficient above all on the assumption that electrons and holes have the same relaxation time. At 600 and 900 K they hold only for a perfect crystal, since a real one's defects can outnumber so few carriers. At 300 K so few carriers cross the gap that they aren't given.", "The highest power factor is sought among the dopings of 10¹⁷ to 10²¹ per cm³ that give the coefficient the carriers' own sign, and leave the Fermi level within 0.5 eV of the gap. At 900 K it is still rising at one of those limits.", "The remaining notes are on the crystal's structure and ground state.", "The crystal's relaxation began in space group Pmn2_1 with 20 atoms in the primitive cell, and ended within 0.03 Å of the higher symmetry of space group Pnma.", "Only estimates put some other structures of this formula higher, so one may still be lower. They rest partly on a stored DFT result in ABINIT's r²SCAN, shifted by a fit to the scale of our DFT code's r²SCAN+rVV10, and partly on a structure that a learned potential relaxed, and DFT didn't."]}, "run_times": {"this_property": ["Our DFT code, r²SCAN single point, 2 runs (20 atoms): 13 s (20 k-points) and 20 s (90 k-points) on 4 vCPUs (AMD EPYC).", "Our DFT code, r²SCAN single point with band energies (20 atoms, 20 k-points, bands at 59 k-points): 11 s on 16 vCPUs (AMD EPYC).", "Our DFT code, r²SCAN single point with band energies, 4 runs (20 atoms, 20 k-points): from 13 s (bands at 4 k-points) to 18 s (bands at 16 k-points) on 4 vCPUs (AMD EPYC), summing to 62 s.", "Our DFT code, r²SCAN+SOC single point with band energies, 4 runs (20 atoms, 20 k-points): from 45 s (bands at 24 k-points) to 2.2 min (bands at 121 k-points) on 16 vCPUs, summing to 5.5 min.", "BoltzTraP2, band interpolation and Boltzmann transport, 3 runs (20 atoms, 18 bands): from 8 s (188 irreducible k-points) to 11 s (251 irreducible k-points) on 4 vCPUs (AMD EPYC), summing to 28 s.", "BoltzTraP2, band interpolation and search for valleys (20 atoms, 18 bands, 136 irreducible k-points): 2 s on 4 vCPUs (AMD EPYC).", "Together these used 1.7 vCPU-hours."]}}